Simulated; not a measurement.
{"formula": "AgMoTeO6", "space_group": "P-31c", "property": "band gap", "method": {"name": "HSE06, without phonons or spin–orbit coupling", "program": "dft", "known_error": "In our one test on a magnet of a 4d or 5d metal HSE06's gap was about 2 eV wider than the measured one, and in 44 magnetic insulators of 3d metals it missed by 0.7 eV on average."}, "notes": ["Whether the gap is direct is judged in the zone of the magnetic cell, which is twice as large as the crystal's primitive cell and folds its bands.", "Spin–orbit coupling, which is left out, may change this gap.", "An atomic sphere holds only a third to three quarters of a 4d or 5d ion's spin.", "The remaining notes are on the crystal's structure and ground state.", "r²SCAN can choose the wrong magnetic order, or give one to a crystal that really has none."], "caution": "Some of these results are doubtful; see the notes after them.", "structure": {"cell": {"a": 5.282, "c": 10.011}, "sites": [["Ag", "2b", 0, 0, 0], ["Mo", "2c", "1/3", "2/3", 0.25], ["Te", "2d", "2/3", "1/3", 0.25], ["O", "12i", 0.0016, 0.391, 0.6415]], "relaxed_in": "r²SCAN", "starting_structure": "a calculated one from the Alexandria database"}, "values": {"band_gap_eV": 1.67, "gap_type": "indirect", "least_direct_gap_eV": 1.71, "band_gap_with_spin_orbit_eV": null, "sizes_of_the_largest_moments_within_atomic_spheres_μB": {"Mo": 0.49}}, "ground_state": {"method": "r²SCAN", "program": "dft", "energy_above_hull_meV_per_atom": 118, "band_gap_eV": 0.46, "band_gap_with_spin_orbit_eV": 0.46, "magnetic_order": "antiferromagnetic", "kind_of_order_is_decided_in_this_method": false}, "notes_on_the_results": {"notes": ["HSE06 can hold up moments and open a false gap in a compound of a 4d or 5d metal that is really a metal, as many ruthenates and molybdates are.", "HSE06 with spin–orbit coupling isn't set up here for magnets. The change that the coupling makes in r²SCAN would leave a gap of 1.66 eV, but what it does to this partly filled shell there needn't hold in HSE06.", "The remaining notes are on the crystal's structure and ground state.", "The magnetic order is undecided, since the states that were compared may fill their orbitals differently.", "In its magnetic order, a distortion shifts atoms by up to 0.02 Å, which is averaged out in the structure that is given."]}, "run_times": {"this_property": ["HSE06 single point with band energies (36 atoms, 16 k-points, bands at 6 k-points, spin-polarised): 90 s on 32 vCPUs (AMD EPYC)."]}}